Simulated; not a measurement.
{"material": "amorphous SiO₂/largely crystalline HfO₂ with an oxide layer of 50% Al and 50% Ga", "family": "dipole layers between amorphous silica and largely crystalline hafnia", "design": {"dopant": "Ga", "codopant": "Al", "share": 50}, "added_cations_1e14_per_cm2": {"Al": 3.63, "Ga": 3.63}, "method": "Learned potentials made this structure. NEP89 quenched the two films, and PET-MAD relaxed them, and then, with every mass set to 25 u, melted the middle of the stack at 5000 K, held it at 3200 K for 4.5 ps, cooled it to 1400 K in 9 ps and then to 100 K, and relaxed it. r²SCAN at 500 eV (PAW, Γ point, dipole correction) then relaxed it for up to 12 steps, towards 0.12 eV/Å. Atoms tagged 0 stayed where the potentials put them, and those tagged 2 moved as one body. The undoped stacks' and crystalline oxides' values were calculated beforehand in the DFT code, with the same PAW files. A threshold shift is the vacuum step of a blank, which is the same stack with a layer of HfO₂, less this stack's.", "check_against_measurements": "This method missed its check: for six elements, differences between mean shifts were 0.32 V off, where 0.25 was allowed and predicting no change gives 0.44. That supports a large change's direction, and not its size. The other quantities are unchecked. Measured with Al alone, in other stacks: +40 mV for each 10¹⁴/cm² (Suarez-Segovia et al., IEEE Electron Device Letters), and +0.12 V for 0.56 nm of its oxide (Zheng et al., IEEE Transactions on Electron Devices, 2022). No measured shift was compared for Ga.", "limits": "There is no silicon channel, gate metal or fixed charge, and the layer was put at the interface by hand. The potentials have no explicit long-range electrostatics. PET-MAD's energies favour large dipoles more than r²SCAN's do, so it probably exaggerates differences between layers. The slab's free faces can set its gap. The melt's height is fixed by an assumed volume for each oxide, which the added thickness mostly repeats.", "note": "This is one small glass. Its step scatters from glass to glass by 0.6 to 1.2 V, depending on the layer, so only the mean of many is a prediction. A state's shares are as the DFT code divides it among the atoms, and another division would give other shares.", "zero_of_the_shifts": "The blank only adds HfO₂ to HfO₂, which should shift nothing, yet its vacuum step lies 0.26 ± 0.05 V from that of the stack with no layer, for an unknown cause. So the zero of these shifts is unsure by about that much, and those from the blank were mostly more negative than the measured ones.", "threshold_shift_of_all_cells_V": {"mean": 0.173, "standard_error": 0.076, "cells": 128, "mean_from_the_stack_with_no_layer": 0.437}, "r2SCAN": {"vacuum_step_hafnia_less_silica_eV": -1.147, "slab_gap_eV": 3.535, "highest_filled_state_shares": {"O": 0.95, "Si": 0.0, "Hf": 0.05, "Ga": 0.0, "Al": 0.0}, "lowest_empty_state_shares": {"O": 0.56, "Si": 0.02, "Hf": 0.09, "Ga": 0.29, "Al": 0.05}, "threshold_shift_V": -0.143, "largest_force_left_eV_per_angstrom": 0.105, "dopants": {"Al": {"effective_coordination_number": 3.87, "oxygen_bond_angstrom": 1.764, "share_of_its_oxygens_on_Si": 0.27, "share_of_its_oxygens_on_Hf": 0.47}, "Ga": {"effective_coordination_number": 3.93, "oxygen_bond_angstrom": 1.856, "share_of_its_oxygens_on_Si": 0.14, "share_of_its_oxygens_on_Hf": 0.57}}, "Si_O_Si_bridges": 45, "oxygens_on_one_Si": 6, "O_O_bonds": 0}, "structure_from_the_learned_potentials": {"cell_angstrom": [10.5, 10.5, 28.0], "elements": "O O O Si O Si Si Si Si O O O Si O O Si O O Si O Si O O Si O Si O Si O Si O O O O O Si O O Si O Si O O O O O O Si O O O O O O O Si O Si Si Si Si O Si O O O O O Si O O O O Hf O Hf Hf O O O O O O O O O Hf Hf O O O Hf O Hf O O O O Hf O Hf O O O Hf O Hf Hf O O O O Hf Hf Hf O Hf Hf O Hf O O O Hf Hf Hf O O O Hf O Hf O O O O O O O O Hf O O O Ga O Ga Al Al O O O Al O O Al O O O Ga O O Ga O", "tags": "10100111100101111100001100001000111111010101001000010001111010110101010022122122122221112121112222212211211121221221111211112212122111212111122211111111111111111111", "positions_angstrom": [[2.768, 5.267, 10.081], [8.64, 5.703, 7.333], [2.466, 9.857, 8.789], [5.654, 4.928, 6.523], [6.681, 10.021, 8.633], [6.077, 0.994, 8.922], [0.008, 3.654, 11.354], [3.986, 5.562, 11.117], [1.585, 4.801, 9.05], [6.353, 4.644, 7.97], [8.553, 8.902, 7.215], [1.072, 2.621, 11.99], [1.719, 0.686, 8.314], [5.502, 3.416, 14.161], [5.331, 5.979, 10.287], [9.601, 9.496, 11.454], [4.785, 0.784, 9.88], [0.333, 0.042, 11.591], [2.967, 1.622, 5.745], [2.766, 3.223, 5.434], [8.082, 9.222, 8.712], [2.188, 3.916, 7.803], [7.345, 7.744, 9.168], [1.335, 1.221, 11.22], [8.873, 7.211, 5.186], [7.969, 4.474, 8.18], [9.904, 9.843, 5.174], [2.728, 4.519, 6.388], [9.164, 2.724, 11.326], [0.227, 0.651, 5.715], [0.451, 7.987, 6.555], [4.494, 1.259, 5.252], [6.784, 3.598, 11.865], [9.055, 9.716, 9.891], [8.143, 4.418, 9.761], [3.117, 8.427, 9.081], [1.3, 1.504, 9.618], [4.425, 9.436, 11.832], [8.563, 2.838, 5.792], [2.812, 0.848, 11.671], [8.208, 5.837, 5.762], [7.102, 1.954, 9.763], [2.876, 1.287, 7.339], [5.172, 1.584, 12.311], [8.455, 3.114, 7.406], [5.592, 3.574, 5.658], [0.505, 6.874, 14.214], [9.53, 8.482, 6.001], [0.432, 0.506, 7.331], [6.58, 5.996, 5.715], [1.726, 0.815, 5.053], [2.447, 8.16, 10.558], [4.114, 5.325, 6.649], [0.811, 6.047, 8.342], [7.326, 1.817, 5.377], [5.997, 7.487, 10.045], [2.344, 8.898, 13.285], [4.347, 0.504, 11.42], [3.18, 8.353, 12.014], [1.43, 6.865, 7.09], [5.381, 3.163, 12.545], [1.761, 5.754, 5.939], [7.756, 3.117, 10.668], [0.447, 4.007, 9.836], [8.563, 4.352, 5.106], [6.517, 7.846, 11.555], [5.712, 1.647, 7.49], [4.726, 8.27, 9.327], [5.797, 2.002, 5.92], [10.129, 7.981, 11.583], [2.737, 7.598, 7.72], [9.898, 2.016, 5.411], [8.144, 2.994, 21.134], [9.618, 9.993, 22.518], [8.523, 3.234, 16.313], [9.62, 2.993, 22.518], [1.781, 8.243, 21.415], [9.029, 6.573, 16.571], [0.414, 4.741, 22.886], [2.894, 6.493, 21.131], [4.316, 8.355, 19.121], [5.615, 6.495, 20.937], [8.473, 1.245, 22.947], [3.222, 4.743, 22.945], [8.142, 6.496, 21.135], [3.122, 7.954, 15.683], [5.605, 2.722, 18.772], [2.446, 4.69, 17.493], [0.413, 8.244, 22.889], [1.516, 8.139, 19.304], [5.614, 9.994, 20.938], [2.836, 8.145, 17.731], [9.215, 5.089, 18.762], [0.126, 6.432, 18.835], [0.367, 2.993, 20.93], [5.662, 1.243, 22.894], [2.896, 2.994, 21.13], [8.473, 8.246, 22.947], [4.368, 2.992, 22.521], [1.601, 5.045, 19.258], [7.031, 1.245, 21.422], [3.22, 1.244, 22.944], [3.705, 10.095, 17.337], [4.259, 1.241, 19.187], [7.033, 4.744, 21.421], [6.136, 4.344, 16.347], [5.483, 6.663, 18.9], [5.38, 10.085, 18.845], [0.365, 9.992, 20.932], [3.796, 3.31, 17.936], [0.365, 6.494, 20.932], [8.474, 4.746, 22.946], [2.666, 9.853, 15.076], [7.029, 8.245, 21.424], [1.783, 4.742, 21.415], [3.656, 6.762, 12.215], [7.9, 5.001, 17.315], [2.775, 1.49, 17.702], [6.828, 8.349, 19.257], [4.365, 9.993, 22.522], [1.329, 6.436, 17.028], [7.119, 0.925, 14.838], [6.498, 4.686, 19.053], [7.901, 8.344, 17.395], [1.782, 1.244, 21.415], [9.618, 6.494, 22.518], [1.847, 1.051, 15.894], [5.662, 4.743, 22.891], [9.855, 1.059, 14.638], [4.366, 6.492, 22.521], [5.617, 2.993, 20.937], [0.284, 9.892, 18.695], [8.605, 9.003, 15.432], [4.445, 10.443, 14.766], [3.22, 8.243, 22.943], [3.849, 6.22, 17.895], [0.413, 1.244, 22.886], [6.798, 1.185, 19.282], [5.68, 1.762, 16.82], [6.391, 9.657, 17.036], [10.273, 1.886, 16.308], [2.893, 9.994, 21.131], [8.142, 9.994, 21.134], [5.661, 8.243, 22.896], [2.061, 6.558, 15.179], [1.561, 0.96, 19.136], [6.772, 6.929, 13.025], [8.552, 10.486, 14.275], [10.115, 6.614, 12.588], [3.223, 5.1, 15.415], [1.239, 3.126, 17.12], [6.7, 6.738, 17.304], [5.014, 4.955, 15.068], [10.404, 5.002, 12.179], [1.253, 9.293, 17.042], [5.76, 0.271, 15.816], [8.536, 6.709, 13.487], [5.718, 6.286, 14.247], [8.57, 9.846, 12.657], [6.8, 2.694, 15.575], [4.254, 4.188, 11.971], [9.481, 8.258, 18.639], [9.386, 7.389, 14.997], [9.625, 0.592, 17.613]]}, "structure_after_r2SCAN": {"cell_angstrom": [10.5, 10.5, 28.0], "elements": "O O O Si O Si Si Si Si O O O Si O O Si O O Si O Si O O Si O Si O Si O Si O O O O O Si O O Si O Si O O O O O O Si O O O O O O O Si O Si Si Si Si O Si O O O O O Si O O O O Hf O Hf Hf O O O O O O O O O Hf Hf O O O Hf O Hf O O O O Hf O Hf O O O Hf O Hf Hf O O O O Hf Hf Hf O Hf Hf O Hf O O O Hf Hf Hf O O O Hf O Hf O O O O O O O O Hf O O O Ga O Ga Al Al O O O Al O O Al O O O Ga O O Ga O", "tags": "10100111100101111100001100001000111111010101001000010001111010110101010022122122122221112121112222212211211121221221111211112212122111212111122211111111111111111111", "positions_angstrom": [[2.742, 5.234, 10.081], [8.64, 5.703, 7.333], [2.449, 9.853, 8.804], [5.654, 4.928, 6.523], [6.681, 10.021, 8.633], [6.05, 0.98, 8.912], [-0.011, 3.594, 11.31], [3.983, 5.528, 11.077], [1.569, 4.788, 9.04], [6.353, 4.644, 7.97], [8.553, 8.902, 7.215], [1.057, 2.584, 11.971], [1.719, 0.686, 8.314], [5.477, 3.334, 14.084], [5.311, 5.971, 10.239], [9.636, 9.445, 11.372], [4.739, 0.742, 9.831], [0.372, -0.024, 11.556], [2.967, 1.622, 5.745], [2.766, 3.223, 5.434], [8.082, 9.222, 8.712], [2.188, 3.916, 7.803], [7.356, 7.744, 9.173], [1.347, 1.184, 11.215], [8.873, 7.211, 5.186], [7.969, 4.474, 8.18], [9.904, 9.843, 5.174], [2.728, 4.519, 6.388], [9.158, 2.645, 11.266], [0.227, 0.651, 5.715], [0.451, 7.987, 6.555], [4.494, 1.259, 5.252], [6.805, 3.594, 11.847], [9.098, 9.733, 9.83], [8.148, 4.404, 9.759], [3.128, 8.428, 9.056], [1.317, 1.501, 9.621], [4.396, 9.39, 11.77], [8.563, 2.838, 5.792], [2.824, 0.847, 11.696], [8.208, 5.837, 5.762], [7.055, 1.947, 9.757], [2.876, 1.287, 7.339], [5.226, 1.537, 12.216], [8.455, 3.114, 7.406], [5.592, 3.574, 5.658], [0.523, 6.824, 14.053], [9.53, 8.482, 6.001], [0.432, 0.506, 7.331], [6.58, 5.996, 5.715], [1.726, 0.815, 5.053], [2.454, 8.083, 10.503], [4.114, 5.325, 6.649], [0.811, 6.047, 8.342], [7.326, 1.817, 5.377], [5.987, 7.48, 10.015], [2.276, 8.84, 13.182], [4.338, 0.464, 11.381], [3.164, 8.299, 11.957], [1.43, 6.865, 7.09], [5.392, 3.116, 12.469], [1.761, 5.754, 5.939], [7.754, 3.09, 10.642], [0.429, 3.977, 9.802], [8.563, 4.352, 5.106], [6.466, 7.828, 11.536], [5.712, 1.647, 7.49], [4.738, 8.274, 9.282], [5.797, 2.002, 5.92], [10.136, 7.917, 11.436], [2.737, 7.598, 7.72], [9.898, 2.016, 5.411], [8.088, 2.921, 20.899], [9.561, 9.92, 22.283], [8.503, 3.167, 16.124], [9.563, 2.92, 22.283], [1.724, 8.17, 21.18], [9.062, 6.495, 16.43], [0.357, 4.668, 22.651], [2.837, 6.42, 20.896], [4.303, 8.281, 18.891], [5.558, 6.422, 20.702], [8.416, 1.171, 22.712], [3.165, 4.67, 22.71], [8.086, 6.423, 20.9], [3.162, 7.868, 15.5], [5.574, 2.671, 18.55], [2.411, 4.623, 17.288], [0.356, 8.171, 22.654], [1.481, 8.07, 19.072], [5.557, 9.92, 20.702], [2.823, 8.05, 17.532], [9.179, 5.009, 18.599], [0.076, 6.367, 18.599], [0.31, 2.919, 20.695], [5.605, 1.17, 22.659], [2.839, 2.92, 20.895], [8.416, 8.172, 22.712], [4.311, 2.919, 22.286], [1.55, 4.988, 19.032], [6.974, 1.171, 21.187], [3.164, 1.171, 22.709], [3.658, 10.028, 17.125], [4.223, 1.182, 18.974], [6.976, 4.671, 21.186], [6.089, 4.216, 16.285], [5.469, 6.588, 18.675], [5.335, 10.033, 18.613], [0.308, 9.919, 20.696], [3.76, 3.263, 17.762], [0.308, 6.42, 20.697], [8.417, 4.673, 22.711], [2.625, 9.798, 14.959], [6.972, 8.171, 21.189], [1.726, 4.668, 21.18], [3.65, 6.714, 12.193], [7.9, 4.923, 17.14], [2.746, 1.448, 17.508], [6.8, 8.276, 19.032], [4.308, 9.92, 22.286], [1.318, 6.377, 16.811], [7.095, 0.843, 14.674], [6.488, 4.629, 18.88], [7.865, 8.278, 17.205], [1.725, 1.17, 21.179], [9.562, 6.42, 22.283], [1.799, 1.007, 15.709], [5.606, 4.669, 22.656], [9.835, 1.0, 14.453], [4.309, 6.419, 22.286], [5.56, 2.919, 20.701], [0.259, 9.82, 18.465], [8.609, 8.937, 15.273], [4.39, 10.392, 14.562], [3.164, 8.17, 22.708], [3.836, 6.134, 17.696], [0.356, 1.171, 22.651], [6.755, 1.116, 19.045], [5.609, 1.654, 16.629], [6.346, 9.565, 16.812], [10.257, 1.823, 16.114], [2.836, 9.92, 20.896], [8.085, 9.921, 20.899], [5.604, 8.17, 22.661], [2.093, 6.498, 14.967], [1.521, 0.89, 18.915], [6.78, 6.869, 12.961], [8.537, 10.418, 14.136], [10.106, 6.565, 12.461], [3.21, 5.018, 15.227], [1.217, 3.066, 16.928], [6.699, 6.653, 17.08], [5.004, 4.863, 14.992], [10.358, 4.929, 12.144], [1.244, 9.212, 16.798], [5.71, 0.187, 15.605], [8.548, 6.669, 13.377], [5.766, 6.165, 14.177], [8.561, 9.763, 12.533], [6.781, 2.597, 15.434], [4.266, 4.134, 11.892], [9.45, 8.208, 18.44], [9.434, 7.337, 14.874], [9.6, 0.508, 17.388]]}, "run_times": ["melt and quench of 2 cells with the learned potential PET-MAD, 64 runs (164 atoms): 2,013 to 5,082 s each on 4 vCPUs (AMD EPYC, Intel Xeon).", "r²SCAN relaxation, 128 runs (164 atoms): 107 to 628 s each on 16 vCPUs (AMD EPYC, Intel Xeon).", "HSE06 single point, 4 runs (164 atoms): 346 to 918 s each on 16 vCPUs (AMD EPYC, Intel Xeon)."]}